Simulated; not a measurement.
{"formula": "AgAlS2", "space_group": "I-42d", "property": "relaxed structure and ground state", "method": {"name": "r²SCAN0", "program": "dft", "in_general": "The crystal is relaxed with density functional theory in a plane-wave PAW code, using r²SCAN0, a hybrid of r²SCAN with a quarter of exact exchange, with spin. DFT starts from a learned potential's guess (PET-MAD or PET-OMat) where that lies near the starting structure, and from the starting structure too where the guess goes far. A few collinear magnetic orders are tried wherever a moment survives, and the relaxation keeps the starting symmetry unless such an order lowers it. All this is at 0 K, for perfectly ordered crystals, without zero-point energy, spin–orbit coupling, a Hubbard U or long-range dispersion forces. Here r²SCAN relaxes each crystal first and searches its magnetic orders. r²SCAN0 then relaxes it again on a coarser k-mesh, and its energy is corrected to the usual mesh by the change that r²SCAN shows between the two. In HSE06, where we tested it, that leaves an error of about 2 meV per atom in an insulator, and up to 20 in a metal. Where both functionals give a crystal no moments and a gap of over 0.15 eV, and r²SCAN shows that the coarser mesh displaces its structure, that is corrected in the same way."}, "structure": {"cell": {"a": 5.737, "c": 10.301}, "sites": [["Ag", "4a", 0, 0, 0], ["Al", "4b", 0, 0, 0.5], ["S", "8d", 0.2977, 0.25, 0.125]], "relaxed_in": "r²SCAN0", "starting_structure": "a measured one from the Crystallography Open Database", "before_relaxation": {"space_group": "I-42d", "cell": {"a": 5.695, "c": 10.26}, "sites": [["Ag", "4a", 0, 0, 0], ["Al", "4b", 0, 0, 0.5], ["S", "8d", 0.3, 0.25, 0.125]]}}, "values": {"volume_Å3_per_atom": 21.19, "density_g_per_cm3": 3.9, "formation_energy_eV_per_atom": -1.01, "band_gap_eV": 4.21, "least_direct_gap_eV": 4.25, "magnetic_order": "none"}, "measured": ["Measured at an unlisted temperature: a = 5.695 Å and c = 10.260 Å (Hahn et al., Zeitschrift für anorganische und allgemeine Chemie, 1953; COD 1509153). The relaxed volume is 1.9% larger. In the measured cell, the relaxed fractional coordinates put every atom within 0.02 Å of its measured place."], "notes_on_the_results": {"notes": ["Relaxed AgAlS₂: space group I-42d, 8 atoms in the primitive cell, 21.19 Å³ per atom, 3.90 g/cm³", "Neighbours: Ag has 4 S at 2.58 Å [AgS₄ tetrahedron, angles 104 to 120°]. Al has 4 S at 2.25 Å [AlS₄ tetrahedron]. S has 2 Al at 2.25 Å (118° apart) and 2 Ag at 2.58 Å. The shortest Ag–Ag distance is 3.85 Å, Ag–Al 3.85 Å and Al–Al 3.85 Å.", "Formation energy: −1.010 eV per atom, from fcc Ag (space group Fm-3m), fcc Al (space group Fm-3m) and orthorhombic S₈ (space group Fddd).", "Magnetism: no moments.", "r²SCAN had relaxed the crystal to 21.24 Å³ per atom.", "Band gap (r²SCAN0): 4.21 eV, indirect, from a point near k = (0.57, 0, 0) to Γ. The least direct gap is 4.25 eV, at Γ. On this structure r²SCAN's gap is 2.53 eV, and its least direct gap is 2.57 eV. Here k is in the reciprocal axes of the conventional cell."]}, "run_times": {"this_calculation": ["r²SCAN single point, 4 runs (8 atoms): from 5 s to 8 s (both of those: 245 k-points) on 4 vCPUs, summing to 24 s.", "r²SCAN relaxation (8 atoms, 75 k-points, 4 steps): 5 s on 4 vCPUs (AMD EPYC).", "r²SCAN0 relaxation (8 atoms, 32 k-points, 4 steps): 18 s on 16 vCPUs (AMD EPYC).", "r²SCAN single point with band energies, 2 runs (8 atoms, 75 k-points): 6 s (bands at 30 k-points) and 10 s (bands at 39 k-points) on 4 vCPUs (Intel Xeon).", "r²SCAN0 single point with band energies (8 atoms, 75 k-points, bands at 2 k-points): 28 s on 16 vCPUs (Intel Xeon).", "Together these used 15 vCPU-minutes."]}}